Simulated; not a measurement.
{"title": "A matched pair for the selective deposition of Mo: MoCl₅, with aniline as the inhibitor, on Co(0001) and on SiO₂", "precursor": "MoCl₅ [molybdenum pentachloride]", "inhibitor": "aniline", "co-reactant": "H₂ [hydrogen]", "series": ["Selective deposition: MoCl₅ [molybdenum pentachloride], after aniline, on two surfaces. The first is each member in turn, and the second is amorphous SiO₂ with 4.1 OH per nm²", "Selective deposition: each precursor, after aniline, on two surfaces. The first is bare Co(0001), and the second is amorphous SiO₂ with 4.1 OH per nm²", "Selective deposition: MoCl₅ [molybdenum pentachloride], after each inhibitor, on two surfaces. The first is bare Co(0001), and the second is amorphous SiO₂ with 4.1 OH per nm²"], "method": "Plane-wave PAW DFT, on periodic slabs. Learned potentials quenched any glass and proposed the poses and paths, and r²SCAN+rVV10 refined the lowest, so it gives the structures, bond lengths and charges. The other functionals' energies are single points on those structures, with hybrids only where the slab has a gap. A lower pose or path may exist, and only a few sorts of first reaction were searched. On a layer those were up to three sorts at what is left of the surface, and one attack on the inhibitor.", "known_errors": "Such calculations failed our test of whether they predict a measured selectivity. A kinetic rule, which we fixed beforehand, turned their energies into a call of growth on one surface, on the other, or with no selectivity. It was right for 22 of 50 published cases (44%), where always saying “no selectivity” is right for 25. Of the 25 selective cases it got 6 and had 3 backwards, and it called 9 of the other 25 selective. Where all the functionals agreed it was right for 19 of 38. On 24 further cases it got 11, as does that same guess. This tests the slabs, the energies and that rule together, and says nothing of any one energy's accuracy. The simpler comparisons of rates that are given here weren't tested themselves, and neither they nor the methods' agreement should be read as a forecast of whether or where a film grows. Each surface is one small, ideal patch, which is taken to stay as it is. A rate is that of the most reactive site that was found, however scarce, so a face with few such sites can seem as reactive as one with many. Steps, grain boundaries, dirt, later reactions, the precursor's decomposition in the gas and the growth of nuclei are left out, so a ratio of first steps' rates isn't a film's selectivity. This method's transition states missed our check against measurements: r²SCAN+rVV10 put 18 of 19, mostly of small molecules on silicon and metals, lower against the gas than experiments do, and was off by 0.38 eV on average (76% of their mean size, or 3.7 decades in a rate at 250 °C), and rev-vdW-DF2 by 0.30 eV (59%). A second check judged r²SCAN+rVV10's mean errors by pass marks that we fixed beforehand. Its measurements are mostly of small molecules, and its desorptions mostly of weakly bound ones, near 200 K. The 55 free-energy barriers to desorption from metals were 22% off, mostly too high, which passes, but is no better than guessing one value for all (rev-vdW-DF2 was 30% off, mostly too low, and misses). Without Au and Ag r²SCAN+rVV10's error is 32%, which would miss. The 31 on bare oxides and graphite were 18% off, which passes (rev-vdW-DF2 was 29% off, and misses). The 20 prefactors of desorption were 1.5 decades off, mostly too high, which only just passes, but is no better than guessing one value for all. The 16 free-energy barriers to a first reaction on metals were 26% off, mostly too low, which misses (rev-vdW-DF2 was 26% off, mostly too low, and misses). The 14 free-energy barriers to a layer's decomposition on metals were 51% off, mostly too high, which misses, and is no better than guessing one value for all (rev-vdW-DF2 was 50% off, and misses). The worst was four times too high, in a perfect layer that left its fragments no free site, and 3 more layers gave no value. The 10 chances that a precursor reacts at a collision were 4.2 decades off, too high in 8, which misses, and is no better than guessing one value for all (rev-vdW-DF2 was 4.0 decades off, too high in 8, and misses). About half of those references are our estimates from the dose that saturates a face, whereas the calculation is for its best site. The 12 chances that H₂ or CH₄ reacts at a collision with a metal were 1.6 decades off, too high in 12, which passes (rev-vdW-DF2 was 1.0 decades off, too high in 10, and passes). The 43 full layers' densities were 27% off, which misses. On metals the outcome was right for 42 of 43 molecules that react on heating, and 18 of 27 that leave whole, which misses. Another 5 of its slowest cases hadn't ended. No rate was checked for a precursor of Mo, Ru or Hf, on a native oxide, or for any precursor on a layer. The SiO₂ slab isn't in its lowest form. The values here count from the slab as it was prepared, unless they say otherwise.", "definitions": "Energies are electronic ones, in eV, with no zero-point term. A binding energy, a top and a reaction energy count from the surface and the molecule apart, and are negative where they lie lower. A reaction's top is its highest saddle, or what stands in for one, and its products may lie higher still. Its barrier is that top above the whole molecule's bound state, as it's given. No barrier was searched between that state and the gas or a path's start, so the desorption barrier is taken as the binding's size. A reaction's values are those of the site where its path was followed, and its product may lie lower at another. A table of the fastest reaction's rates takes each method's own fastest at each temperature. But on a layer each reaction's way in from the gas was followed too, and gives the top where it's the harder step. A layer's loss counts from the intact layer, with any co-reactant apart. It's that of one of the better-held molecules, so a weaker one may go sooner, and the last ones later. A method that has no value for it is given r²SCAN+rVV10's in the fates. Those and the uptakes are a freshly dosed layer's, before any co-reactant. A star marks what is bound to the surface, and ·H a molecule or ligand that has taken up a hydrogen.", "rates": {"about": "Rates are by transition-state theory, from each named method's energies on r²SCAN+rVV10's structures, with a value for each temperature. The spread is the range of the methods' logarithms. rev-vdW-DF2 and optB88-vdW are close kin, so their agreement shows little. Gases are ideal, with their translation, rigid rotation, symmetry number and spin. Calculated vibrations are r²SCAN+rVV10's harmonic ones, of the whole molecule and of the surface's light atoms that it engages. A small imaginary one counts as real, and any under 50 cm⁻¹ is raised to that. Vibrations from the clean face are r²SCAN+rVV10's harmonic ones for the same sort of state without the inhibitor, so they leave out any entropy that crowding takes. Estimated vibrations come from a rule of ours, which turns a gas's rigid motions into soft vibrations and is fitted to calculated ones, so their prefactors are only typical ones. On 919 calculated states, most of them outside that fit, it misses the free energy's thermal part by 12% on average (about 13-fold in a rate at 280 °C), and by far more with bulky ligands, so it's shifted to match a like calculated state where there is one. Every site is taken to cover 0.2 nm², to match the calculated one, to ignore its neighbours and to trap each molecule that strikes it while it's empty. Desorption follows from that by detailed balance. “At once” marks a constant over kT/h, about 10¹³ s⁻¹, where this theory fails and no spread is given. A reaction's rate is how fast an unreacted site is converted for good, if that were its only reaction. A product can fall back until its by-product leaves, or until a further step uses it up, which is assumed to take a second. Only the time that a site spends unreacted is counted, so a rate can exceed that step's. A reaction with no barrier, whose product lies below the bound molecule, is taken straight from the gas, with no wait as that molecule, so its rate is an upper limit. A layer's group that leaves as a molecule counts as lost only once it's in the gas. An H atom that splits off an arriving molecule on a metal is assumed not to return. The rate includes the wait for a molecule, so it can't exceed the collisions, and methods that all reach that limit may still differ on the barrier. Tunnelling, other conformers and a weakly bound molecule's free gliding are left out, so the spread isn't the whole error. These are single steps on an ideal face, and not rates of growth.", "celsius": [250, 400, 550], "pressures_Pa": {"precursor": 10, "inhibitor": 100, "co-reactant": 100}}, "surfaces": {"Co(0001)": {"is": "bare Co(0001)", "work_function_eV": {"r²SCAN+rVV10": 5.11}}, "SiO₂": {"is": "amorphous SiO₂ with 4.1 OH per nm²", "note": "This is one patch of 1.5 nm² of one glass, whose sites differ from each other and from other patches'. It has strained small rings, and hollows about 5 Å deep.", "slab's_band_edges_from_the_vacuum_eV": {"r²SCAN+rVV10": {"highest_filled": -8.15, "lowest_empty": -1.93}, "HSE06-D3(BJ)": {"highest_filled": -9.09, "lowest_empty": -1.75}}}}, "precursor_on_the_clean_surfaces": {"Co(0001)": {"cell": "0.84 nm², 64 atoms before the gas, 3×3 k-points and 510 eV", "doubts": ["Some of these results are doubtful; see the notes after them."], "whole_molecule": {"held_by": "3 bonds between its Mo and the face's Co and 10 bonds between its Cl and the face's Co", "shortest_distances_Å": {"its Mo to the face's Co": 2.64, "its Cl to the face's Co": 2.32}, "its_most_stretched_bond": "Mo–Cl, by 22%", "bader_charge_of_the_bound_molecule_e": -1.38, "binding_energy_eV": {"r²SCAN+rVV10": -4.72, "rev-vdW-DF2": -3.93, "optB88-vdW": -3.9, "spread": "0.82 eV (17%)"}, "vibrations": "calculated", "desorption": {"log10_prefactor_per_second_at_400_C": 17.1, "log10_rate_constant_per_second": {"r²SCAN+rVV10": [-27.1, -17.2, -11.0], "rev-vdW-DF2": [-19.4, -11.3, -6.1], "optB88-vdW": [-19.2, -11.0, -5.9], "spread": [7.9, 6.2, 5.1]}}}, "fastest_reaction_by_r²SCAN+rVV10_at_400_C": {"equation": "MoCl₅ → MoCl₄* + Cl*", "doubts": ["Some of these results are doubtful; see the notes after them."], "sort": "scission of its Mo–Cl bond", "bader_charge_of_the_gas's_atoms_at_its_end_e": -1.61, "reaction_energy_eV": {"r²SCAN+rVV10": -5.56, "rev-vdW-DF2": -4.76, "optB88-vdW": -4.7, "spread": "0.86 eV (15%)"}, "vibrations": "calculated", "notes_on_the_results": {"doubts": ["No barrier was found on the path to its product, so its rate is an upper limit.", "Its reaction energy is that of a lower form of the product, to which no way was calculated."]}}, "log10_rate_of_the_fastest_reaction_per_site_per_second": {"r²SCAN+rVV10": [4.1, 4.1, 4.0], "rev-vdW-DF2": [4.1, 4.1, 4.0], "optB88-vdW": [4.1, 4.1, 4.0], "spread": [0.0, 0.0, 0.0]}, "notes_on_the_results": {"doubts": ["The bound molecule has a bond far longer than in the gas (Mo–Cl, by 22%), so it's only loosely called whole."]}}, "SiO₂": {"cell": "1.45 nm², 101 atoms before the gas, 1×1 k-points and 540 eV", "whole_molecule": {"held_by": "1 bond between its Mo and the face's O and 1 hydrogen bond between its Cl and the face's H", "shortest_distances_Å": {"its Mo to the face's O": 2.28, "its Cl to the face's H": 2.11}, "bader_charge_of_the_bound_molecule_e": -0.04, "binding_energy_eV": {"r²SCAN+rVV10": -1.08, "rev-vdW-DF2": -0.9, "optB88-vdW": -1.18, "HSE06-D3(BJ)": -1.15, "spread": "0.28 eV (26%)"}, "vibrations": "calculated", "desorption": {"log10_prefactor_per_second_at_400_C": 17.6, "log10_rate_constant_per_second": {"r²SCAN+rVV10": [8.3, 10.4, 11.7], "rev-vdW-DF2": [10.0, 11.7, 12.8], "optB88-vdW": [7.4, 9.7, 11.1], "HSE06-D3(BJ)": [7.6, 9.9, 11.3], "spread": [2.6, 2.0, 1.7]}}}, "fastest_reaction_by_r²SCAN+rVV10_at_400_C": {"equation": "O–H* + MoCl₅ → O–MoCl₄* + HCl", "doubts": ["Some of these results are doubtful; see the notes after them."], "sort": "exchange of its Cl with the face's O–H", "lengths_at_its_top_Å": {"O–H, parting": 1.83, "H–Cl, forming": 1.31, "Mo–O, forming": 1.96}, "barrier_eV": {"r²SCAN+rVV10": 0.66, "rev-vdW-DF2": 0.6, "optB88-vdW": 0.56, "HSE06-D3(BJ)": 0.64, "spread": "0.10 eV (15%)"}, "top_eV": {"r²SCAN+rVV10": -0.41, "rev-vdW-DF2": -0.31, "optB88-vdW": -0.62, "HSE06-D3(BJ)": -0.51, "spread": "0.31 eV (76%)"}, "reaction_energy_with_the_by_product_in_the_gas_eV": {"r²SCAN+rVV10": -0.2, "rev-vdW-DF2": -0.15, "optB88-vdW": -0.4, "HSE06-D3(BJ)": -0.35, "spread": "0.25 eV (125%)"}, "the_same_with_the_product_settled_to_a_lower_form_which_the_rates_do_not_use_eV": {"r²SCAN+rVV10": -0.67, "rev-vdW-DF2": -0.5, "optB88-vdW": -0.65, "HSE06-D3(BJ)": -0.72, "spread": "0.22 eV (33%)"}, "desorption_barrier_of_the_by_product_eV": {"r²SCAN+rVV10": 0.34, "rev-vdW-DF2": 0.31, "optB88-vdW": 0.4, "HSE06-D3(BJ)": 0.37, "spread": "0.09 eV (26%)"}, "vibrations": "calculated", "log10_prefactor_per_second_at_400_C": 13.3, "notes_on_the_results": {"doubts": ["Another proposed path, which might be lower, came to nothing in DFT."]}}, "log10_rate_of_the_fastest_reaction_per_site_per_second": {"r²SCAN+rVV10": [3.1, 2.3, 1.8], "rev-vdW-DF2": [2.2, 1.6, 1.2], "optB88-vdW": [4.1, 3.7, 3.1], "HSE06-D3(BJ)": [3.8, 3.0, 2.4], "spread": [1.9, 2.1, 1.9]}, "other_reactions": [{"equation": "MoCl₅ → MoCl₄* + Cl*", "no_result": "DFT followed it, but its top, its product or its rate was unsound, so its values are left out. As calculated it wasn't clearly faster than those that are given, though it might be."}]}}, "inhibitor_on_the_clean_surfaces": {"Co(0001)": {"cell": "0.84 nm², 64 atoms before the gas, 3×3 k-points and 510 eV", "whole_molecule": {"held_by": "3 bonds between its C and the face's Co and 1 bond between its N and the face's Co", "shortest_distances_Å": {"its C to the face's Co": 2.02, "its N to the face's Co": 2.14}, "its_most_stretched_bond": "C–C, by 4%", "bader_charge_of_the_bound_molecule_e": -0.48, "binding_energy_eV": {"r²SCAN+rVV10": -2.09, "rev-vdW-DF2": -1.81, "optB88-vdW": -1.62, "spread": "0.47 eV (22%)"}, "vibrations": "calculated", "desorption": {"log10_prefactor_per_second_at_400_C": 18.4, "log10_rate_constant_per_second": {"r²SCAN+rVV10": [-1.2, 3.2, 5.9], "rev-vdW-DF2": [1.5, 5.3, 7.7], "optB88-vdW": [3.3, 6.7, 8.8], "spread": [4.5, 3.5, 2.9]}}}, "fastest_reaction_by_r²SCAN+rVV10_at_400_C": {"equation": "aniline → NHPh* + H*, by N–H scission", "doubts": ["Some of these results are doubtful; see the notes after them."], "sort": "scission of its N–H bond", "lengths_at_its_top_Å": {"N–H, parting": 1.51}, "bader_charge_of_the_gas's_atoms_at_its_end_e": -1.28, "barrier_eV": {"r²SCAN+rVV10": 0.9, "rev-vdW-DF2": 0.83, "optB88-vdW": 0.85, "spread": "0.07 eV (8%)"}, "reaction_energy_eV": {"r²SCAN+rVV10": -2.14, "rev-vdW-DF2": -1.84, "optB88-vdW": -1.65, "spread": "0.49 eV (23%)"}, "vibrations": "calculated", "log10_prefactor_per_second_at_400_C": 13.2, "notes_on_the_results": {"doubts": ["By r²SCAN+rVV10 at 400 °C its H could return within a second, so its rate holds only if that H is carried off.", "Its reaction energy is that of a lower form of the product, to which no way was calculated."]}}, "log10_rate_of_the_fastest_reaction_per_site_per_second": {"r²SCAN+rVV10": [5.3, 5.3, 5.3], "rev-vdW-DF2": [5.4, 5.3, 5.3], "optB88-vdW": [5.4, 5.3, 5.1], "spread": [0.1, 0.0, 0.2]}, "other_reactions": [{"equation": "aniline → C₆H₆N* + H*, by C–H scission", "r²SCAN+rVV10": {"reaction_energy_eV": -1.42}}]}, "SiO₂": {"cell": "1.45 nm², 101 atoms before the gas, 1×1 k-points and 540 eV", "whole_molecule": {"held_by": "1 hydrogen bond between its N and the face's H", "shortest_distances_Å": {"its N to the face's H": 1.73}, "bader_charge_of_the_bound_molecule_e": 0.11, "binding_energy_eV": {"r²SCAN+rVV10": -1.13, "rev-vdW-DF2": -1.03, "optB88-vdW": -1.3, "HSE06-D3(BJ)": -1.16, "ωB97M-V": -1.17, "spread": "0.27 eV (24%)"}, "vibrations": "calculated", "desorption": {"log10_prefactor_per_second_at_400_C": 17.1, "log10_rate_constant_per_second": {"r²SCAN+rVV10": [7.5, 9.6, 11.0], "rev-vdW-DF2": [8.5, 10.4, 11.6], "optB88-vdW": [5.8, 8.4, 9.9], "HSE06-D3(BJ)": [7.2, 9.4, 10.8], "ωB97M-V": [7.1, 9.4, 10.8], "spread": [2.7, 2.0, 1.7]}}}, "fastest_reaction_by_r²SCAN+rVV10_at_400_C": {"equation": "OH* + aniline → NHPh* + H₂O", "doubts": ["Some of these results are doubtful; see the notes after them."], "sort": "condensation of its N–H with the face's O–H group", "lengths_at_its_top_Å": {"N–H, parting": 1.34, "O–H, parting": 1.34, "Si–N, forming": 1.85, "H–O, forming": 1.18}, "barrier_eV": {"r²SCAN+rVV10": 1.66, "rev-vdW-DF2": 1.54, "optB88-vdW": 1.68, "HSE06-D3(BJ)": 1.67, "ωB97M-V": 1.8, "spread": "0.26 eV (16%)"}, "desorption_barrier_of_the_by_product_eV": {"r²SCAN+rVV10": 0.5, "rev-vdW-DF2": 0.38, "optB88-vdW": 0.46, "HSE06-D3(BJ)": 0.39, "ωB97M-V": 0.47, "spread": "0.12 eV (24%)"}, "vibrations": "calculated", "log10_prefactor_per_second_at_400_C": 11.8, "notes_on_the_results": {"doubts": ["An approximate top stands in for its transition state, so its rate is rough.", "Its top is a saddle that a separate search of ours found, and wasn't converged again here."]}}, "log10_rate_of_the_fastest_reaction_per_site_per_second": {"r²SCAN+rVV10": [-4.9, -3.9, -3.2], "rev-vdW-DF2": [-4.7, -3.7, -3.1], "optB88-vdW": [-3.6, -2.8, -2.3], "HSE06-D3(BJ)": [-4.7, -3.7, -3.1], "ωB97M-V": [-5.9, -4.7, -3.8], "spread": [2.3, 1.9, 1.5]}, "other_reactions": [{"equation": "aniline → NHPh* + H*, by N–H scission, opening one of the face's Si–O bonds", "r²SCAN+rVV10": {"reaction_energy_eV": -0.46}, "notes_on_the_results": {"doubts": ["At 400 °C its product mostly falls back."]}}]}}, "inhibitor_layers": {"Co(0001)": {"form": "a layer of C₆H₆N from aniline, held by N–Co and C–Co bonds (aniline → C₆H₆N* + ½ H₂)", "molecules_in_the_cell": 3, "molecules_per_nm2": 2.0, "height_Å": 2.6, "bonds_to_the_face": {"N–Co": {"for_each_molecule": 2.0, "mean_Å": 2.08}, "C–Co": {"for_each_molecule": 5.0, "mean_Å": 2.14}}, "share_of_the_face_hidden_from_above": 0.78, "widest_opening_from_above_Å": 2.1, "widest_opening_with_one_missing_Å": 7.0, "energy_of_adding_the_first_eV": {"r²SCAN+rVV10": -1.77, "rev-vdW-DF2": -1.46, "optB88-vdW": -1.27, "spread": "0.50 eV (28%)"}, "loss_by_H₂": {"equation": "C₆H₆N* + H₂ → aniline + H*", "doubts": ["Some of these results are doubtful; see the notes after them."], "top_eV": {"r²SCAN+rVV10": 0.36, "rev-vdW-DF2": 0.34, "optB88-vdW": 0.38, "spread": "0.04 eV (11%)"}, "reaction_energy_with_the_by_product_in_the_gas_eV": {"r²SCAN+rVV10": 0.44, "rev-vdW-DF2": 0.56, "optB88-vdW": 0.47, "spread": "0.12 eV (27%)"}, "vibrations": "calculated", "log10_rate_per_molecule_per_second": {"r²SCAN+rVV10": [-0.2, 0.6, 1.2], "rev-vdW-DF2": [0.0, 0.8, 1.3], "optB88-vdW": [-0.5, 0.4, 1.0], "spread": [0.5, 0.4, 0.3]}, "notes_on_the_results": {"doubts": ["This is of H₂'s binding. No bound state of the whole molecule was found.", "The layer is crowded, in that its weakest molecule gains 0.4 eV less than a lone one in r²SCAN+rVV10. Any one molecule's loss can relieve that, so a fast loss may only thin the layer."]}}}, "SiO₂": {"form": "a layer of C₆H₆N from aniline, held by N–Si bonds, in place of some of the face's OH (aniline + OH* → C₆H₆N* + H₂O)", "molecules_in_the_cell": 5, "molecules_per_nm2": 3.4, "height_Å": 3.9, "bonds_to_the_face": {"N–Si": {"mean_Å": 1.7}}, "hydrogen_bonds": {"the face's O–H to its N": {"for_each_molecule": 0.2, "mean_Å": 1.78}, "its N–H to the face's O": {"for_each_molecule": 0.2, "mean_Å": 2.17}}, "share_of_the_face_hidden_from_above": 0.81, "widest_opening_from_above_Å": 3.2, "widest_opening_with_one_missing_Å": 4.3, "energy_of_adding_the_first_eV": {"r²SCAN+rVV10": 0.11, "rev-vdW-DF2": 0.12, "optB88-vdW": -0.07, "HSE06-D3(BJ)": -0.05, "ωB97M-V": 0.0, "spread": "0.19 eV (173%)"}, "notes_on_the_results": {"doubts": ["By r²SCAN+rVV10 this form wouldn't be taken up in 100 s at 100 Pa and then stay for a second, between 100 and 300 °C, so the layer may not form.", "At 200 °C, with the inhibitor at 100 Pa and what it gives off at 0.1 Pa, this layer's free energy is about 0.4 eV a cell above that of a layer of 1 molecule, by r²SCAN+rVV10 and a lone molecule's thermal terms. So it would fill only with more of the inhibitor, or less of that gas."]}}}, "precursor_on_a_full_layer": {"Co(0001)": {"cell": "1.47 nm², with 151 atoms in the slab and its layer, 2×2 k-points and a cutoff of 510 eV", "doubts": ["Some of these results are doubtful; see the notes after them."], "whole_molecule": {"held_by": "bonding of its Mo to an inhibitor's N, bonding of its Cl to the face's Co and hydrogen bonding of its Cl to an inhibitor's H", "shortest_distances_Å": {"its Cl to the face's Co": 2.38, "its Mo to an inhibitor's N": 2.22}, "height_of_its_Mo_above_the_undisturbed_layer's_highest_heavy_atom_Å": 1.3, "bader_charge_of_the_bound_molecule_e": -1.28, "binding_energy_eV": {"r²SCAN+rVV10": -3.6, "rev-vdW-DF2": -2.99, "optB88-vdW": -3.27, "spread": "0.61 eV (17%)"}, "vibrations": "estimated", "desorption": {"log10_prefactor_per_second_at_400_C": 17.9, "log10_rate_constant_per_second": {"r²SCAN+rVV10": [-15.5, -8.0, -3.3], "rev-vdW-DF2": [-9.6, -3.4, 0.5], "optB88-vdW": [-12.2, -5.5, -1.2], "spread": [5.9, 4.6, 3.8]}}}, "reactions": "The products of scission of its Mo–Cl bond didn't keep their bonds as DFT relaxed them. The products of an attack at the N that anchors the inhibitor, with a ligand going to the face's Co didn't keep their bonds as DFT relaxed them.", "notes_on_the_results": {"doubts": ["The search moved inhibitors by up to 2.1 Å across the face, and the energies include that. No barrier to those moves was calculated, so the layer may block more than this shows."]}}, "SiO₂": "It wasn't calculated, since this layer isn't shown to stay at any of these temperatures, by any of the methods."}, "precursor_on_a_layer_with_one_molecule_missing": {"Co(0001)": {"cell": "1.47 nm², with 138 atoms in the slab and its layer, 2×2 k-points and a cutoff of 510 eV", "not_searched": ["No further reaction was searched, since in the learned potential the precursor reacts freely with the face itself."], "whole_molecule": {"held_by": "bonding of its Mo to the face's Co and bonding of its Cl to the face's Co", "shortest_distances_Å": {"its Cl to the face's Co": 2.32, "its Mo to the face's Co": 2.62}, "height_of_its_Mo_above_the_undisturbed_layer's_highest_heavy_atom_Å": 0.0, "bader_charge_of_the_bound_molecule_e": -1.6, "binding_energy_eV": {"r²SCAN+rVV10": -5.11, "rev-vdW-DF2": -4.1, "optB88-vdW": -4.17, "spread": "1.01 eV (20%)"}, "vibrations": "estimated", "desorption": {"log10_prefactor_per_second_at_400_C": 17.9, "log10_rate_constant_per_second": {"r²SCAN+rVV10": [-30.0, -19.3, -12.5], "rev-vdW-DF2": [-20.3, -11.7, -6.4], "optB88-vdW": [-21.0, -12.3, -6.8], "spread": [9.7, 7.6, 6.1]}}}, "fastest_reaction_by_r²SCAN+rVV10_at_400_C": {"equation": "MoCl₅ → MoCl₄* + Cl*", "doubts": ["Some of these results are doubtful; see the notes after them."], "sort": "scission of its Mo–Cl bond", "lengths_at_its_top_Å": {"Mo–Cl, parting": 3.26}, "barrier_eV": {"r²SCAN+rVV10": 0.3, "rev-vdW-DF2": -0.12, "optB88-vdW": -0.11, "spread": "0.42 eV (140%)"}, "top_eV": {"r²SCAN+rVV10": -4.8, "rev-vdW-DF2": -4.22, "optB88-vdW": -4.28, "spread": "0.58 eV (12%)"}, "reaction_energy_eV": {"r²SCAN+rVV10": -5.22, "rev-vdW-DF2": -4.49, "optB88-vdW": -4.53, "spread": "0.73 eV (14%)"}, "vibrations": "from the clean face and estimated", "log10_prefactor_per_second_at_400_C": 13.2, "notes_on_the_results": {"doubts": ["By r²SCAN+rVV10 at 400 °C its product mostly falls back, so its rate rests on the assumed further step, and would be higher if that is quicker, as when its parts move apart on the metal or one of them desorbs.", "Its saddle wasn't followed down to the reactants and the products."]}}, "log10_rate_of_the_fastest_reaction_per_site_per_second": {"r²SCAN+rVV10": [1.1, 0.8, 0.7], "rev-vdW-DF2": [3.6, 2.9, 2.4], "optB88-vdW": [3.4, 2.7, 2.2], "spread": [2.5, 2.1, 1.7]}, "other_reactions": [{"equation": "MoCl₅ → its products* (Mo–Cl parted)", "doubts": ["Some of these results are doubtful; see the notes after them."], "r²SCAN+rVV10": {"reaction_energy_eV": -3.83}, "notes_on_the_results": {"doubts": ["No barrier was found.", "At 400 °C its product mostly falls back.", "That nothing hinders its way from the gas is the learned potential's finding alone."]}}]}, "SiO₂": "It wasn't calculated, since this layer isn't shown to stay at any of these temperatures, by any of the methods."}, "comparison": {"about": "These are calculated steps on ideal slabs, and no forecast of whether or where a film grows, even where the methods agree. A rule that we built on such steps called 22 of 50 published cases of selective deposition rightly (44%), where always saying “no selectivity” gets 25. What follows comes from the same states as the rates above. The precursor's uptake is how often an empty site gains it for at least a second. Where the bound molecule stays that long, every collision is assumed to count, less any that a calculated saddle before that state turns back. Otherwise it's the collisions times the chance of its likeliest reaction that leaves its central atom there. It has a range where a product can fall back or carry that atom off, or where the whole molecule, if it ignored its neighbours, would fill most sites but leaves within a second, as the further step that uses that state up takes a second or no time. Where r²SCAN+rVV10 has a by-product leave within that second, its calculated exit is the further step, and gives no range. By our own criterion the inhibitor stays where a lone molecule takes the layer's form within 100 s at 100 Pa, and then can't return to the gas within a second. A form that loses an H to a metal, or an acidic one to a bare metallic nitride's N or a metal's adsorbed O (whose hop to the metal is assumed), stays instead unless it's over 0.2 eV uphill in free energy, with that H adsorbed or gone as H₂ at 0.1 Pa, and always where we lack the H's energy. The layer is then taken to be complete, unless heat removes one of its molecules, or takes one over the top of a scission on a metal (other than a β hydrogen's), within a second, which may only thin it, and the precursor then has no rate. Nor has it where a form that wouldn't last crosses such a top, or loses one of two fragments other than H, sooner than it returns to the gas. Otherwise, where no form stays the surface is taken to be clean, though a few molecules may still break there, and where only another form does, whose layer wasn't calculated, the precursor has no rate. A layer is full by our own cut-off on what a further molecule gains, and a missing molecule's site is as it was before the inhibitor came. Further bonds, cross-links and reactions of a molecule's leftover ligands are left out, and only a few sorts of loss were searched. A form that has given off a by-product is assumed not to return, though on a hydroxylated oxide it might, by taking a neighbouring OH's proton.", "the_inhibitor's_fate": {"Co(0001)": {"note": "These leave out its decomposition, which has no calculated rate.", "r²SCAN+rVV10": ["stays unless it decomposes", "stays unless it decomposes", "stays unless it decomposes"], "rev-vdW-DF2": ["stays unless it decomposes", "stays unless it decomposes", "stays unless it decomposes"], "optB88-vdW": ["stays unless it decomposes", "stays unless it decomposes", "stays but may not fill its layer"]}, "SiO₂": {"r²SCAN+rVV10": ["reacts too slowly to stay", "reacts too slowly to stay", "reacts too slowly to stay"], "rev-vdW-DF2": ["reacts too slowly to stay", "reacts too slowly to stay", "reacts too slowly to stay"], "optB88-vdW": ["reacts too slowly to stay", "reacts too slowly to stay", "reacts too slowly to stay"], "HSE06-D3(BJ)": ["reacts too slowly to stay", "reacts too slowly to stay", "reacts too slowly to stay"], "ωB97M-V": ["reacts too slowly to stay", "reacts too slowly to stay", "reacts too slowly to stay"]}}, "log10_of_the_precursor's_uptake_on_Co(0001)_over_that_on_SiO₂": {"without the inhibitor": {"r²SCAN+rVV10": [1.0, 1.8, 2.2], "rev-vdW-DF2": [2.0, 2.5, 2.8], "optB88-vdW": [0.0, 0.4, 1.0], "spread": [2.0, 2.1, 1.8]}}, "at_400_C": {"the inhibitor": "By r²SCAN+rVV10, on Co(0001) the inhibitor stays unless it decomposes, and on SiO₂ it reacts too slowly to stay. On Co(0001) the layer's form lasts only if the H that it loses is carried off. On Co(0001) H₂ removes a better-held molecule of the layer in about 10^-1 s (C₆H₆N* + H₂ → aniline + H*, +0.4 eV), which may only thin it, as it's crowded. What that leaves can differ from the calculated gap. On Co(0001) no rate is given for the layer's loss by heat. On SiO₂ the inhibitor would react in about 10^3.9 s, so a longer dose or a slightly lower barrier would leave some of it. On SiO₂ the inhibitor's own barrier is rough, as its top is no saddle.", "without the inhibitor": "By r²SCAN+rVV10, on Co(0001) the precursor binds by 4.7 eV and stays, and is assumed to be taken up at every collision, which is an upper limit, as any barrier on its way in is left out. On Co(0001) its bound state already has a bond far longer than in the gas, and so is partly reacted. On SiO₂ the precursor is taken up by reacting (O–H* + MoCl₅ → O–MoCl₄* + HCl), at about 10^2 s⁻¹. On SiO₂ that reaction may have an easier way than the one that is given, so the rate may be too low. Its calculated uptake is at least tenfold faster on Co(0001) by r²SCAN+rVV10 and rev-vdW-DF2, but within tenfold on the two by optB88-vdW. It's over 1 s⁻¹ on both by all 3 methods."}}, "run_times": {"about": "Measured hours of all the calculations that this pair draws on, most of which other records share. A card is a GPU.", "programs": ["dft", "dft", "PET-MAD-S 1.6.0", "PET-OMat-S 1.0.0", "simple-dftd3 1.7"], "r²SCAN+rVV10": {"core_hours": 1723.92}, "rev-vdW-DF2": {"core_hours": 83.2}, "optB88-vdW": {"core_hours": 100.64}, "HSE06-D3(BJ)": {"core_hours": 4.04, "card_hours": 0.14}, "ωB97M-V": {"core_hours": 6.77, "card_hours": 0.16}, "searches, and other runs": {"core_hours": 319.2, "card_hours": 0.19}}}